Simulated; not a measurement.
{"material": "monolayer phosphorene on Ta(110)", "family": "contacts to monolayer semiconductors", "design": {"channel": "phosphorene", "contact": "Ta", "face": null}, "system": "monolayer phosphorene on Ta(110)", "channel": "phosphorene", "contact": "Ta", "contact_structure": "bcc", "contact_face": "(110)", "method": "One unstrained sheet on a slab of the contact, relaxed in r²SCAN+rVV10 by our DFT code, with 0.1 eV of Gaussian smearing, from a structure that the learned potential PET-MAD had chosen and relaxed. The free sheet's HSE06 band edges, with spin–orbit shifts from r²SCAN in VASP, are placed by the electrostatic potential at the sheet's innermost atoms. The values are the cells' weighted mean.", "check_against_measurements": {"summary": "Against published spectra of 18 monolayers on clean conductors (such as those of Bruix et al.), hole barriers were 0.20 eV off (root mean square, and 0.64 at worst), and the change from one channel to another 0.13 eV off, while three monolayer transistors' electron barriers (Xing et al. and Liu et al.) were 0.16 to 0.63 eV under the calculated ones. The change from one contact to another is much less sure: in those spectra it was 0.23 eV off, no better than predicting no change (0.20), and in devices, mostly of thicker flakes that were calculated as one sheet, it was 0.34 eV off against 0.42, a gain that rests on one laboratory's series, with only 5 of 14 large calculated changes measured at half their size or more. One more measured contact gave no result, as its relaxation didn't settle. A later comparison, with one spectrum each of MoSSe, WSSe, PtTe₂, phosphorene, arsenene and PbI₂ (such as that of Sakano et al.), was worse: their hole barriers were 0.38 eV off (0.73 for phosphorene), and a change of channel 0.41 eV, against 0.73 for predicting none. Beyond those, only the dichalcogenides of Mo and W, PtSe₂, InSe and GaSe were compared. The other properties, the metallic compounds and most of the other contacts weren't.", "properties": {"electron barrier": {"bar": "missed, with an error of 0.23 eV in a change of contact in spectra, against 0.20 for predicting no change, though it met the bar in devices and, over all the spectra, for a change of channel", "least_change_taken_as_resolved": "0.45 eV"}, "hole barrier": {"bar": "missed, with an error of 0.23 eV in a change of contact in spectra, against 0.20 for predicting no change, though it met the bar in devices and, over all the spectra, for a change of channel", "least_change_taken_as_resolved": "0.45 eV"}}, "failed": {"a barrier's change between two contacts, against spectra": "an error in a change of 0.23 eV, against a bar of 0.40 and 0.20 for predicting no change, though it beat that against devices"}}, "limits": "This is an ideal, clean and static contact to an undoped sheet, unlike a metal that is evaporated straight onto one. The free sheet's edges are moved rigidly, which leaves out the contact's screening of the gap and the mixing of their states. Barriers read from transistors can be far lower. Only pure Fe, Co and Ni have spin, and no charge density wave is looked for. The sheet can shift one thin slab's work function by up to about 0.3 eV.", "caution": "Some of these results are doubtful; see the notes after them.", "definitions": "The electron barrier is the sheet's conduction edge less the Fermi level, and the hole barrier the Fermi level less its valence edge. The spacing is between the two facing planes of atoms. The work of separation parts the two without letting either relax.", "free_sheet": {"structure": "black phosphorus", "lattice_A": [3.287, 4.587], "ionisation_energy_eV": 5.432, "electron_affinity_eV": 3.915}, "values": {"electron_barrier_eV": 0.348, "hole_barrier_eV": 1.17, "work_function_of_slab_underside_eV": 4.995, "vacuum_level_change_on_adding_sheet_eV": -1.154, "rigid_work_of_separation_J_per_m2": 5.313, "spacing_between_outer_planes_A": 1.752}, "cells": [{"contact_thickness": "4 planes", "contact_strains": [-0.0028, -0.016], "area_A2": 30.15, "weight": 0.5, "values": {"electron_barrier_eV": 0.336, "hole_barrier_eV": 1.181, "work_function_of_slab_underside_eV": 4.999, "vacuum_level_change_on_adding_sheet_eV": -1.175, "rigid_work_of_separation_J_per_m2": 5.337, "spacing_between_outer_planes_A": 1.748}, "largest_force_eV_per_A": 0.032, "structure_from_learned_potential": {"cell_A": [[3.287, 4.587, 0.0], [-3.287, 4.587, 0.0], [0.0, 0.0, 24.936]], "symbols": ["P", "P", "P", "P", "P", "P", "P", "P", "Ta", "Ta", "Ta", "Ta", "Ta", "Ta", "Ta", "Ta", "Ta", "Ta", "Ta", "Ta", "Ta", "Ta", "Ta", "Ta"], "positions_A": [[0.005, 6.752, 17.897], [1.648, 8.253, 17.936], [1.645, 8.674, 15.765], [-0.0, 11.012, 15.712], [0.005, 11.339, 17.897], [1.648, 12.839, 17.936], [1.645, 13.26, 15.765], [-0.0, 15.599, 15.712], [1.644, 2.302, 13.98], [0.002, -0.004, 14.025], [0.002, 4.582, 14.025], [-1.642, 2.302, 13.98], [0.0, 6.88, 11.624], [-1.643, 4.586, 11.624], [1.643, 4.586, 11.624], [0.0, 2.293, 11.624], [-1.643, 2.293, 9.24], [0.0, 4.586, 9.24], [0.0, 0.0, 9.24], [1.643, 2.293, 9.24], [0.0, 2.293, 7.0], [1.643, 4.586, 7.0], [-1.643, 4.586, 7.0], [0.0, 6.88, 7.0]]}, "structure_after_dft": {"cell_A": [[3.287, 4.587, 0.0], [-3.287, 4.587, 0.0], [0.0, 0.0, 24.936]], "symbols": ["P", "P", "P", "P", "P", "P", "P", "P", "Ta", "Ta", "Ta", "Ta", "Ta", "Ta", "Ta", "Ta", "Ta", "Ta", "Ta", "Ta", "Ta", "Ta", "Ta", "Ta"], "positions_A": [[-0.002, 6.907, 17.892], [1.641, 8.431, 17.926], [1.642, 8.879, 15.775], [-0.001, 11.233, 15.703], [-0.002, 11.493, 17.892], [1.641, 13.018, 17.926], [1.642, 13.465, 15.775], [-0.001, 15.82, 15.703], [1.642, 2.255, 13.96], [-0.001, -0.051, 14.021], [-0.001, 4.535, 14.021], [-1.644, 2.255, 13.96], [0.0, 6.88, 11.622], [-1.643, 4.586, 11.622], [1.643, 4.586, 11.622], [0.0, 2.293, 11.622], [-1.643, 2.293, 9.303], [0.0, 4.586, 9.303], [0.0, 0.0, 9.303], [1.643, 2.293, 9.303], [0.0, 2.293, 7.028], [1.643, 4.586, 7.028], [-1.643, 4.586, 7.028], [0.0, 6.88, 7.028]]}}, {"contact_thickness": "5 planes", "contact_strains": [-0.0028, -0.016], "area_A2": 30.15, "weight": 0.5, "values": {"electron_barrier_eV": 0.359, "hole_barrier_eV": 1.158, "work_function_of_slab_underside_eV": 4.991, "vacuum_level_change_on_adding_sheet_eV": -1.132, "rigid_work_of_separation_J_per_m2": 5.29, "spacing_between_outer_planes_A": 1.756}, "largest_force_eV_per_A": 0.013, "structure_from_learned_potential": {"cell_A": [[3.287, 4.587, 0.0], [-3.287, 4.587, 0.0], [0.0, 0.0, 27.302]], "symbols": ["P", "P", "P", "P", "P", "P", "P", "P", "Ta", "Ta", "Ta", "Ta", "Ta", "Ta", "Ta", "Ta", "Ta", "Ta", "Ta", "Ta", "Ta", "Ta", "Ta", "Ta", "Ta", "Ta", "Ta", "Ta"], "positions_A": [[0.004, 6.75, 20.263], [1.647, 8.252, 20.302], [1.644, 8.673, 18.131], [-0.002, 11.011, 18.078], [0.004, 11.337, 20.263], [1.647, 12.838, 20.302], [1.644, 13.259, 18.131], [-0.002, 15.598, 18.079], [1.644, 2.301, 16.347], [0.001, -0.004, 16.393], [0.001, 4.582, 16.393], [-1.643, 2.301, 16.347], [0.0, 6.88, 13.991], [-1.643, 4.586, 13.991], [1.643, 4.586, 13.991], [0.0, 2.293, 13.991], [-1.643, 2.293, 11.64], [0.0, 4.586, 11.64], [0.0, 0.0, 11.64], [1.643, 2.293, 11.64], [0.0, 2.293, 9.234], [1.643, 4.586, 9.234], [-1.643, 4.586, 9.234], [0.0, 6.88, 9.234], [1.643, 2.293, 7.0], [3.287, 4.586, 7.0], [0.0, 4.586, 7.0], [1.643, 6.88, 7.0]]}, "structure_after_dft": {"cell_A": [[3.287, 4.587, 0.0], [-3.287, 4.587, 0.0], [0.0, 0.0, 27.302]], "symbols": ["P", "P", "P", "P", "P", "P", "P", "P", "Ta", "Ta", "Ta", "Ta", "Ta", "Ta", "Ta", "Ta", "Ta", "Ta", "Ta", "Ta", "Ta", "Ta", "Ta", "Ta", "Ta", "Ta", "Ta", "Ta"], "positions_A": [[-0.001, 6.852, 20.239], [1.642, 8.382, 20.282], [1.643, 8.849, 18.138], [-0.0, 11.203, 18.05], [-0.001, 11.438, 20.239], [1.642, 12.969, 20.282], [1.643, 13.435, 18.138], [-0.0, 15.789, 18.05], [1.643, 2.258, 16.299], [-0.001, -0.052, 16.376], [-0.001, 4.535, 16.376], [-1.644, 2.258, 16.299], [0.0, 6.88, 13.978], [-1.643, 4.586, 13.978], [1.643, 4.586, 13.978], [0.0, 2.293, 13.978], [-1.643, 2.293, 11.664], [0.0, 4.586, 11.664], [0.0, 0.0, 11.664], [1.643, 2.293, 11.664], [0.0, 2.293, 9.3], [1.643, 4.586, 9.3], [-1.643, 4.586, 9.3], [0.0, 6.88, 9.3], [1.643, 2.293, 7.045], [3.287, 4.586, 7.045], [0.0, 4.586, 7.045], [1.643, 6.88, 7.045]]}}], "notes_on_the_results": {"notes": ["in the slab's own method the sheet's conduction edge lies at +0.09 eV from the Fermi level, so with 0.1 eV of smearing electrons enter that band and hold the Fermi level there; the electron barrier uses HSE06's edge with its spin–orbit shift, which lies at +0.26 eV from that one", "a bond in the sheet has changed by over 10%, so the barriers only say where the free sheet's edges would lie"]}, "run_times": ["starting structure from the learned potential PET-MAD, 2 runs (24 to 28 atoms): 31 to 62 s each on 16 vCPUs (AMD EPYC).", "r²SCAN+rVV10 relaxation in our DFT code, 2 runs (24 to 28 atoms): 56 to 77 s each on 16 vCPUs (AMD EPYC).", "r²SCAN+rVV10 single point in our DFT code, 2 runs (24 to 28 atoms): 32 to 84 s each on 16 vCPUs (AMD EPYC, Intel Xeon).", "r²SCAN+rVV10 single points on the whole and its two parts in our DFT code, 2 runs (24 to 28 atoms): 33 to 38 s each on 16 vCPUs (AMD EPYC)."]}